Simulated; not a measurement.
{"formula": "La2NiCu3Sn4", "space_group": "P-4m2", "property": "orbital make-up of the electronic states", "method": {"name": "r²SCAN, with Löwdin's projections of the states", "program": "our DFT code", "known_error": "In our tests on 61 crystals, our DFT code and VASP agreed within 0.05 eV on a centre and 1 point on a share nine times in ten, but another choice of orbitals often changes a share by 10 to 60% of itself, and typically moves a centre by 0.1 eV, or by 0.3 for an early metal's d and 0.7 for a metal's p."}, "notes": ["Our DFT code projects the states on free atoms' orbitals, made orthogonal by Löwdin's method, and our own script averages over energy, so counts and shares are approximate.", "A shell's centre is the mean energy of the middle 80% of its filled states, over all its element's atoms, and its marks are the means around their 10% and 90% points. Its count includes its share of the bonds, so a formally empty shell has one too.", "Energies are from the Fermi level, and states are counted down to −12 eV, or −17 for La 5d, Sn 5s and Sn 5p. A shell may have gaps between its marks, so its centre is a mean and needn't be a level. Weight in a distant band can pull a mark far out, and the centre too.", "Densities of states are of both spins, and are converged to about 5%, except beside narrow peaks and in dips. Those at the Fermi level are averaged over about 0.1 eV, so beside a steep edge they take in its tail.", "The rest of the states lies in shells that aren't named, such as most elements' outer s, or in no orbital, as between the atoms. Most metals' empty p shells aren't projected on, so their neighbours' counts and shares take in part of that weight.", "The d shell of La is wide enough to take in part of the neighbours' states, so its weight in the filled states and at the Fermi level can be too high.", "The f shell of La is empty in the free atom, so its count is mixed in from other states, and its weight in the filled states and at the Fermi level depends much on the projection.", "These states are calculated without spin–orbit coupling, which would split Sn 5p."], "values": {"filled_shells": {"La 5d": {"electrons_per_atom": 2.2, "centre_eV": -2.29, "lower_mark_eV": -6.9, "upper_mark_eV": -0.3}, "La 4f": {"electrons_per_atom": 0.2, "centre_eV": -1.62, "lower_mark_eV": -4.6, "upper_mark_eV": -0.2}, "Ni 3d": {"electrons_per_atom": 8.9, "centre_eV": -1.53, "lower_mark_eV": -2.5, "upper_mark_eV": -0.6}, "Cu 3d": {"electrons_per_atom": 9.7, "centre_eV": -3.38, "lower_mark_eV": -4.1, "upper_mark_eV": -2.5}, "Sn 5s": {"electrons_per_atom": 1.4, "centre_eV": -7.63, "lower_mark_eV": -9.7, "upper_mark_eV": -2.8}, "Sn 5p": {"electrons_per_atom": 3.0, "centre_eV": -2.89, "lower_mark_eV": -5.9, "upper_mark_eV": -0.7}}, "states_at_the_fermi_level_per_eV_per_atom": 0.46, "mean_states_per_eV_per_atom_in_ranges_from_the_fermi_level": {"−1.5 to 0 eV": 0.75, "−0.3 to 0 eV": 0.5, "0 to 0.3 eV": 0.43, "0 to 1.5 eV": 0.34}, "shares_at_the_fermi_level_percent": {"Sn 5p": 32, "La 5d": 27, "Ni 3d": 17, "Cu 3d": 7, "Sn 5s": 5, "La 4f": 4, "the rest": 8}, "states_at_the_fermi_level_per_eV_per_atom_of_its_element": {"La 5d": 0.63, "La 4f": 0.1, "Ni 3d": 0.78, "Cu 3d": 0.11, "Sn 5s": 0.061, "Sn 5p": 0.37}}, "structure": {"cell": {"a": 4.496, "c": 10.498}, "sites": [["La", "2g", 0, 0.5, 0.2368], ["Ni", "1a", 0, 0, 0], ["Cu", "1b", 0.5, 0.5, 0], ["Cu", "2g", 0, 0.5, 0.6354], ["Sn", "1c", 0.5, 0.5, 0.5], ["Sn", "1d", 0, 0, 0.5], ["Sn", "2g", 0, 0.5, 0.8795]], "relaxed_in": "r²SCAN", "starting_structure": "a calculated one from the Alexandria database"}, "ground_state": {"method": "r²SCAN", "program": "our DFT code", "energy_above_hull_meV_per_atom": 27, "magnetic_order": "none"}, "notes_on_the_results": {"notes": ["Within 1.5 eV of the Fermi level the density of states, per eV and atom and averaged over about 0.1 eV, is highest (1.25) at −1.45 eV. Within 1.5 eV of the Fermi level it is lowest (0.21) at +0.75 eV."]}, "run_times": {"this_property": ["Our DFT code, r²SCAN single point with density of states (10 atoms, 256 k-points, 1,575-point k-mesh for the density of states): 46 s on 16 vCPUs (AMD EPYC)."]}}